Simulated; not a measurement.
{"formula": "In2Ir2O7", "space_group": "Fd-3m", "property": "plasma frequency and Fermi velocity", "method": {"name": "r²SCAN", "program": "The DFT code and BoltzTraP2 26.3.1", "known_error": "In our tests on 28 metals, its plasma frequencies missed the measured ones by 13% in the median and were mostly too high, most of all in the magnets Fe and FeSn, at 1.7 and 2.6 times the measured."}, "notes": ["BoltzTraP2 interpolated the bands from 45 irreducible k-points. The sums over the Fermi surface are at 300 K, without spin–orbit coupling. The plasma frequency is Drude's, unscreened. All electrons are taken to have one mean free path λ, which isn't calculated. Correlations that make electrons heavier are left out.", "These are the figures of the magnetic order that is given, and can change much with that order.", "The remaining notes are on the crystal's structure and ground state.", "Without a U, r²SCAN can turn an insulating oxide or halide with moments into a metal.", "The magnetic orders were compared without spin–orbit coupling, which is strong on Ir, and can change which is lowest.", "r²SCAN can give a metal moments that are too large, or that the real one lacks, and can choose the wrong order."], "caution": "The crystal's structure or ground state is in some doubt; see the notes after the results.", "values": {"plasma_frequency_eV": 1.33, "rms_fermi_velocity_1e5_m_per_s": 1.42, "resistivity_times_mean_free_path_1e-16_ohm_m2": 44.0, "spin_polarisation_of_current_percent": -100}, "structure": {"origin_choice": 2, "cell": {"a": 10.007}, "sites": [["In", "16c", 0, 0, 0], ["Ir", "16d", 0.5, 0.5, 0.5], ["O", "8a", 0.125, 0.125, 0.125], ["O", "48f", 0.4117, 0.125, 0.125]], "relaxed_in": "r²SCAN", "starting_structure": "a calculated one from the Alexandria database"}, "ground_state": {"method": "r²SCAN", "program": "dft", "energy_above_hull_meV_per_atom": 42, "magnetic_order": "ferromagnetic"}, "notes_on_the_results": {"notes": ["The mean plasma frequency is 0.00 eV for the majority spin and 1.33 eV for the minority spin, which add in squares. In these sums the two spins have 0.00 and 0.39 states per eV and atom. With one relaxation time, the current's spin polarisation is 100%, in favour of the minority spin.", "The remaining notes are on the crystal's structure and ground state.", "The Ir ions lie on a symmetry axis and, by a rough count from the net moment, may have their d level partly filled. Uniform strains that split it led to no clearly lower state, but no run started from a Jahn–Teller distortion that alternates from ion to ion. So r²SCAN could have missed a gap that needs such a distortion, or an order of the orbitals or charges."]}, "run_times": {"this_property": ["r²SCAN single point with band energies, 3 runs (22 atoms, 8×8×8 k-mesh, spin-polarised): from 13 s (bands at 20 k-points) to 52 s (bands at 320 k-points) on 16 vCPUs (AMD EPYC), summing to 82 s.", "BoltzTraP2, band interpolation and Boltzmann transport, 2 runs (22 atoms, 11 bands): 4 s (20 irreducible k-points) and 5 s (45 irreducible k-points) on 4 vCPUs (AMD EPYC).", "Together these used 22 vCPU-minutes."]}}